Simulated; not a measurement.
{"step": "CH2CHCHCHCHCHCC* + O* → CHCHCHCHCHCHCC* + OH*", "face": "Cu(111)", "about": "Part of a network of reactions for the thermal atomic layer deposition of Cu on itself. The slab was cut from the crystal at rev-vdW-DF2's lattice (a = 3.608 Å), and is 6.2 Å thick, with its lowest 50% of atoms held. In rev-vdW-DF2's tests of this slab with Cl, CO and an adatom, a finer k-mesh than the energies' moved an energy of adsorption by up to 0.02 eV (1.4%), a wider cell (where the site was the same) by 0.03 eV (2.2%), and more held layers by 0.04 eV (3.0%), where the percentages are of those energies' mean size.", "method": "Plane-wave PAW DFT in our DFT code. rev-vdW-DF2 made the structures and vibrations, from starts that learned potentials proposed, and r²SCAN+rVV10, optB88-vdW and RPBE are single points on those structures. optB88-vdW is close kin to rev-vdW-DF2, so their agreement shows little, and RPBE has no dispersion, so it binds large fragments too weakly. A star marks what is adsorbed. Each fragment is alone in its cell on a clean face, where a film that grows is crowded and rough. Energies are electronic, with no zero-point energy unless they say so. The slab is Cu64, with its lowest 32 atoms held, in a cell of 0.90 nm² by 22.5 Å, with a dipole correction. Its k-mesh is 2×2 shifted for structures and 4×4 shifted for energies, which are extrapolated from a Gaussian smearing of 0.2 eV. Each energy had a search for lower electronic states. rev-vdW-DF2's also tested for a magnet, and the other methods have spin only where it found one. Wavenumbers are with the slab held still, so by the reduced mass the stretch of a bond to one of its atoms is too low, by up to about half where that atom is much the lighter. Reactants and products are each at their lowest found, and apart, from runs that aren't among those timed here. Atoms count as bonded within 1.22 times the sum of their covalent radii plus 0.1 Å, and hollows of different stacking aren't told apart.", "search": "The learned potential PET-MAD began 18 scans and 40 guesses with the bonds half made, and refined the lowest, which it also tried at 24 other places. Another learned potential climbed from 32 copies of the lowest tops. DFT tried 3 of the lowest paths, and a lower one may exist. Moves between sites and conformers are taken to be faster than the step. One calculator jumped between all these structures, which is the likely cause of any warning on its trajectory's energy.", "known_errors": ["Against 15 barriers of small molecules on Ru, Rh, Ir and NiAl, derived from measurements (three are those of functionals that match molecular beams, one of them RPBE), the mean absolute error was 0.41 eV (46% of the mean size) in rev-vdW-DF2, 0.50 (55%) in r²SCAN+rVV10, 0.35 (39%) in optB88-vdW and 0.16 (18%) in RPBE. On average rev-vdW-DF2 put the 7 from the gas 0.56 eV (77%) too low, the 5 splittings on the surface 0.29 eV (31%) too low and the 3 recombinations 0.28 eV (22%) too high. In rev-vdW-DF2, 29 differences between them of over 0.2 eV (0.87 on average) were 58% off, and 86% had the right sign. So rev-vdW-DF2 missed our pass mark (0.2 eV and 25%, with differences under 50% off and 85% right in sign). RPBE met it. Trends between faces are barely tested. No measured case had a halogen, a precursor or a large ligand, or was on Mo or a silicide.", "A random 162 steps were searched again on PET-MAD alone, about three times as hard and from another seed. In rev-vdW-DF2 its top was over 0.1 eV lower (about 14% of a typical barrier) in 24, and that much higher in 11. Only 10 of the lower ones were converged saddles that lead to the products, and those were at most 0.5 eV lower.", "As a test of the program alone, VASP made r²SCAN+rVV10 single points on the same structures for 1099 steps of smaller fragments without spin. Its barriers differed from our DFT code's by a mean 0.004 eV (0.6% of their mean size), and by at most 0.03."], "outcome": "The top is a saddle that was converged on DFT's forces, with a negative curvature along its mode. DFT relaxations from its two sides gave the structures before and after it. Those could stop at 0.05 eV/Å, so either may be a shelf and no true minimum.", "top_above_the_reactants_eV": {"rev-vdW-DF2": 0.93, "r²SCAN+rVV10": 0.8, "optB88-vdW": 1.09, "RPBE": 1.27, "range": "0.47 eV, 46% of their mean size (0.29 eV without RPBE)"}, "reaction_energy_eV": {"rev-vdW-DF2": 0.05, "r²SCAN+rVV10": -0.26, "optB88-vdW": 0.21, "RPBE": 0.49, "range": "0.75 eV, 297% of their mean size (0.47 eV without RPBE)", "signs": "differ"}, "rates": {"about": "By transition-state theory, at kT/h over the highest in free energy of the top and the two sides, with no tunnelling, diffusion or count of equivalent paths. Where two fragments meet, a constant is per site, and is to be multiplied by both coverages. The adsorbate's atoms vibrate harmonically on a rigid slab, with imaginary modes and those under 50 cm⁻¹ raised to that, which understates the entropy of what is loosely bound.", "°C": [200, 300, 400], "forward": {"rev-vdW-DF2_zero_point_change_to_the_top_eV": -0.18, "rev-vdW-DF2_prefactor_over_the_top_at_300_°C_per_s": "2.7e+12", "log10_rate_constant_per_s": {"rev-vdW-DF2": [4.3, 5.8, 6.8], "r²SCAN+rVV10": [5.7, 6.9, 7.8], "optB88-vdW": [2.7, 4.4, 5.7], "RPBE": [0.7, 2.8, 4.3], "range": [5.0, 4.1, 3.5], "range_without_RPBE": [3.0, 2.5, 2.1]}}, "backward": {"rev-vdW-DF2_zero_point_change_to_the_top_eV": -0.13, "rev-vdW-DF2_prefactor_over_the_top_at_300_°C_per_s": "8.9e+12", "log10_rate_constant_per_s": {"rev-vdW-DF2": [4.8, 6.3, 7.3], "r²SCAN+rVV10": [3.0, 4.8, 6.0], "optB88-vdW": [5.0, 6.4, 7.4], "RPBE": [5.9, 7.2, 8.0], "range": [2.9, 2.4, 2.0], "range_without_RPBE": [2.0, 1.6, 1.4]}}}, "in_rev-vdW-DF2": {"apart": {"CH2CHCHCHCHCHCC*": "C to 3 Cu; C to 1 Cu (×3)", "O*": "O to 3 Cu", "CHCHCHCHCHCHCC*": "C to 3 Cu (×2); C to 1 Cu (×5)", "OH*": "O to 3 Cu"}, "along_the_path": {"before": {"eV_against_the_top_on_the_structures_mesh": -1.05, "parting_C13–H14_Å": 1.09, "forming_H14–O16_Å": 2.5, "bonded": "C to 3 Cu; C to 2 Cu; C to 1 Cu (×3); O to 3 Cu"}, "top": {"eV_against_the_top_on_the_structures_mesh": 0.0, "parting_C13–H14_Å": 1.41, "forming_H14–O16_Å": 1.25, "bonded": "C to 3 Cu (×2); C to 1 Cu (×4); O to 2 Cu"}, "after": {"eV_against_the_top_on_the_structures_mesh": -0.65, "parting_C13–H14_Å": 2.63, "forming_H14–O16_Å": 0.98, "bonded": "C to 3 Cu (×2); C to 1 Cu (×3); O to 2 Cu"}}, "at_the_top": {"bonds_to_the_slab_Å": {"C1–Cu(s)": [1.91, 2.11, 2.14], "C2–Cu(s)": [2.27], "C3–Cu(s)": [2.37], "C7–Cu(s)": [2.23], "C11–Cu(s)": [2.18], "C13–Cu(s)": [2.24, 2.26, 2.29], "O16–Cu(s)": [1.93, 1.94]}, "own_bonds_Å": {"C1–C2": 1.27, "C2–C3": 1.41, "C3–C5": 1.4, "C5–C7": 1.42, "C7–C9": 1.41, "C9–C11": 1.43, "C11–C13": 1.42, "H14–O16": 1.25}, "bader_charge_e": -1.78, "bader_charges_e": {"C1": -0.29, "C2": -0.41, "C3": -0.01, "C5": -0.03, "C7": -0.1, "C9": -0.07, "C11": -0.09, "C13": -0.42, "O16": -1.03}, "work_function_eV": {"clean": 5.02, "with_it": 4.37}, "d_band_centre_of_the_bonded_atoms_when_clean_eV": -2.44, "largest_move_of_a_slab_atom_Å": 0.14, "wavenumbers_cm-1": "1502i 70 104 112 151 164 207 238 259 274 292 311 329 370 381 387 450 472 503 633 674 705 716 802 837 861 901 947 984 1070 1114 1154 1185 1225 1238 1267 1322 1357 1394 1424 1482 1843 2828 3006 3030 3042 3053 3070", "structure_Å": "C1 0.00 0.00 1.42; C2 0.96 0.69 1.90; C3 2.11 1.33 2.39; H4 2.03 2.36 2.76; C5 3.34 0.67 2.47; H6 4.22 1.25 2.76; C7 3.48 -0.73 2.23; H8 2.57 -1.33 2.22; C9 4.71 -1.42 2.32; H10 5.60 -0.87 2.61; C11 4.81 -2.85 2.25; H12 5.70 -3.28 2.74; C13 3.81 -3.71 1.73; H14 2.40 -3.64 1.74; H15 3.98 -4.77 2.05; O16 1.21 -3.85 1.41; Cu(s) -1.22 -0.73 0.13; Cu(s) 1.37 -0.74 -0.06; Cu(s) 0.08 1.56 0.00; Cu(s) 2.69 1.56 0.10; Cu(s) 3.96 -0.67 0.06; Cu(s) 5.24 -2.94 0.11; Cu(s) 2.69 -2.92 -0.04; Cu(s) 3.96 -5.13 -0.03; Cu(s) 0.08 -2.93 0.13; Cu(s) 1.36 -5.22 0.05"}}, "run_times": ["a search for a fragment's poses with the learned potential PET-MAD (79 atoms): 617 s on 16 vCPUs (Intel Xeon).", "a search for a step's saddles with the learned potential PET-MAD (80 atoms): 608 s on 16 vCPUs (AMD EPYC).", "rev-vdW-DF2 search for a saddle and its ends in our DFT code, with the learned potential PET-MAD choosing the steps (80 atoms): 791 s on 16 vCPUs (AMD EPYC).", "rev-vdW-DF2 relaxation of a slab in our DFT code (64 atoms): 33 s on 16 vCPUs (AMD EPYC).", "rev-vdW-DF2 single point on a slab in our DFT code, with a search for lower electronic states, 3 runs (64 to 80 atoms): 61 to 496 s each on 16 vCPUs (AMD EPYC, Intel Xeon).", "r²SCAN+rVV10 single point on a slab in our DFT code, with a search for lower electronic states, 2 runs (64 to 80 atoms): 156 to 385 s each on 16 vCPUs (AMD EPYC, Intel Xeon).", "optB88-vdW single point on a slab in our DFT code, with a search for lower electronic states, 2 runs (64 to 80 atoms): 51 to 145 s each on 16 vCPUs (AMD EPYC, Intel Xeon).", "RPBE single point on a slab in our DFT code, with a search for lower electronic states, 2 runs (64 to 80 atoms): 42 to 123 s each on 16 vCPUs (AMD EPYC, Intel Xeon).", "searches for saddles and their ends with a learned potential, and not DFT (80 atoms): 17 s on one shared H100.", "rev-vdW-DF2 force constants of an adsorbate by finite differences in our DFT code, 3 runs (80 atoms): 626 to 1,234 s each on 16 vCPUs (Intel Xeon)."]}